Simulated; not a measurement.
{"formula": "MgInAlTe4", "space_group": "I-4", "property": "point defect", "of": {"defect": "Sc on Mg's site"}, "method": {"name": "r²SCAN+rVV10 supercell at one k-point, searched from several starting structures in PBEsol, corrected for its size, and set against HSE06's band edges", "program": "VASP 6.6.1, with our DFT code for the band edges and the permittivity, and pydefect 0.10.1 for the correction"}, "notes": ["Charges from +1 to −3 were calculated, in a supercell of 56 atoms whose images lie 12.4 Å apart. There, at one mean-value k-point, away from Γ, VASP relaxed 23 defect structures with PBEsol, and then, with r²SCAN+rVV10, the best at each charge that the defect held. A relaxation stops, often at its first step in the second functional, once it is predicted to gain under 4 meV more in the first or 8 meV in the second, and that gain is counted. One that runs out of steps may have up to 50 meV left. The size correction (after Kumagai and Oba) uses a static permittivity of 9.2 to 10.1 by axis.", "Where Sc has a partly filled d or f shell, its levels are less sure, since r²SCAN misplaces such a shell.", "The remaining notes are on the crystal's structure and ground state.", "The gap in r²SCAN+rVV10 is typically 20 to 30% too narrow, by our tests.", "With spin–orbit coupling a gap in r²SCAN+rVV10 is usually too narrow, so it needn't be nearer the real one than the gap without."], "caution": "Some of these results are doubtful; see the notes after them.", "structure": {"cell": {"a": 6.198, "c": 12.212}, "sites": [["Mg", "2a", 0, 0, 0], ["In", "2c", 0, 0.5, 0.25], ["Al", "2b", 0, 0, 0.5], ["Te", "8g", 0.2144, 0.2608, 0.6303]], "relaxed_in": "r²SCAN+rVV10", "starting_structure": "a calculated one, made by putting other elements into a structure from the Materials Project or the Crystallography Open Database and relaxing it with the learned potential PET-OMat"}, "values": {"host_band_gap_eV": 2.18, "stable_charges": [1, 0, -1], "transition_levels": [{"charges": "+1/0", "above_valence_band_eV": 1.67, "below_conduction_band_eV": 0.51, "kind": "electron localised at the defect"}, {"charges": "0/-1", "above_valence_band_eV": 1.85, "below_conduction_band_eV": 0.34}], "formation_energy_with_fermi_level_at_valence_band_top_eV": {"+1": -0.06, "0": 1.61, "-1": 3.46, "-2": 5.78, "-3": 8.69}, "formation_energy_with_fermi_level_in_mid_gap_eV": 1.03, "growth_for_these_energies": {"favours_the_defect": "most", "chemical_potentials_from_elements_at_0_K_eV": {"Sc": -3.07, "Mg": -1.81}, "in_equilibrium_with": ["solid MgAl₂Te₄ (structure by analogy)", "solid InTe (structure by analogy)", "solid In₇Te₁₀ from the Materials Project", "solid Sc₂Te₃ from the Materials Project"]}, "unpaired_electrons": {"+1": 0, "0": 1, "-1": 0}, "capture_of_a_carrier": {"charge_before": 0, "captures": "hole", "zero_phonon_line_eV": 1.67, "relaxation_energy_eV": 0.13, "mean_phonon_energy_meV": null, "huang_rhys_factor": null, "classical_barrier_to_nonradiative_capture_eV": null, "emission_peak_if_radiative_eV": 1.54, "emission_width_at_300_K_eV": 0.2}}, "ground_state": {"method": "r²SCAN+rVV10", "program": "our DFT code", "energy_above_hull_meV_per_atom": 0, "magnetic_order": "none"}, "notes_on_the_results": {"notes": ["Aligned by the mean electrostatic potential, HSE06's valence-band top lies 0.25 eV below r²SCAN+rVV10's, and its conduction-band bottom 0.18 eV above r²SCAN+rVV10's, whose gap is 1.75 eV with the supercell's settings. These values leave out spin–orbit coupling, which narrows the ground state's gap by 0.24 eV. Unless it is said below, a deep level stays put while those edges move, so its depth changes by that edge's shift.", "At the level (+1/0) the electron is localised on a single Sc (one with 4 Te neighbours). Its energy is taken from the orbital that it fills, in the distorted cell with that orbital empty, since r²SCAN would spread it out, and moves with the conduction-band bottom from r²SCAN to HSE06.", "At a charge of +1, it has 4 Te at 2.82 Å, where Mg had 4 Te at 2.80 Å. At a charge of −1, it has 4 Te at 2.78 to 2.97 Å and 1 In at 3.04 Å, where Mg had 4 Te at 2.80 Å, and lies 0.5 Å off the site, and one In atom has moved 1.1 Å towards the defect's site. At a charge of 0 the defect has the localised electron. 83% of its orbital is on one Sc. The Sc's 4 bonds to Te, of 2.82 Å, lengthen by 0.03 Å.", "At a charge of 0 the defect can capture a hole from the valence-band top, which frees 1.67 eV. The atoms then move, by 2.3 amu^½ Å in mass-weighted distance, and give 0.13 eV to phonons, so the emission peaks at 1.54 eV. Of that relaxation, 0.06 eV is the correction for the cell's size, mostly for the ions' polarisation beyond it. The motion and its forces are only those within the cell. They relax too little within the cell for the phonons' energy to be told from noise, but by a classical estimate the band is 0.20 eV wide at half its height at 300 K. As it came, that energy is 25 meV, for a Huang–Rhys factor of 5.3, which is only for information. The two states' parabolas cross 4.5 eV up, which is the classical barrier to capture without light. Any error in HSE06's gap passes into these energies. With so little relaxation the barrier can't be told from noise either. In our tests in GaN, this method's emission peaks were 0.15 to 0.9 eV too low.", "With the Fermi level less than 0.06 eV above the valence-band top its energy is below zero, so it would form until it had pushed the Fermi level back.", "At a charge of −3, where it isn't stable, the last carriers may be the band's own, which only so small a cell holds near the defect. The charge 0 is stable by only 0.09 eV, which is within this method's error, so it may not be stable at all. Only the nearest neighbours are listed, so longer bonds may be left out."], "on_the_method": {"known_error": "Twenty donors' levels were 0.15 eV from measured ones on average, but the seven deeper than 0.1 eV were 0.4 off and the worst 1.4; formation energies were 0.5 eV off for Schottky and Frenkel pairs, nearly all in halides, and a like calculation of neutral oxygen vacancies was 0.8 eV off."}}, "run_times": {"this_property": ["Our DFT code, r²SCAN single point, 2 runs (7 atoms): 9 s (36 k-points) and 17 s (200 k-points) on 4 vCPUs (AMD EPYC).", "Our DFT code, r²SCAN single point with band energies, 2 runs (7 atoms, 36 k-points): 12 s (bands at 27 k-points) and 20 s (bands at 62 k-points) on 4 vCPUs (AMD EPYC).", "Our DFT code, HSE06 single point with band energies (7 atoms, 4×4×4 k-mesh, bands at 2 k-points): 43 s on 16 vCPUs (AMD EPYC).", "Our DFT code, r²SCAN single point with band energies (7 atoms, 75 k-points, bands at 4 k-points): 11 s on 4 vCPUs (Intel Xeon 6975P-C).", "Our DFT code, r²SCAN DFPT Γ-point phonons, permittivity and Born charges with their ground state (7 atoms, 75 k-points, 7×7×7 k-mesh for the density and further k-points of its own for the field's response): 2.9 min on 4 vCPUs (AMD EPYC).", "pydefect, finite-size charge corrections, 33 runs: 2 to 3 s each on 4 vCPUs (AMD EPYC), summing to 85 s.", "Its runs, timed or not, include those on the perfect crystal, and any on an element, but not those behind its hull of competing phases."]}}